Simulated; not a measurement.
{"formula": "Cs3AuO", "space_group": "P6_3/mmc", "property": "orbital make-up of the electronic states", "method": {"name": "r²SCAN+rVV10, with Löwdin's projections of the states", "program": "our DFT code", "known_error": "In our tests on 61 crystals, our DFT code and VASP agreed within 0.05 eV on a centre and 1 point on a share nine times in ten, but another choice of orbitals often changes a share by 10 to 60% of itself, and typically moves a centre by 0.1 eV, or by 0.3 for an early metal's d and 0.7 for a metal's p."}, "notes": ["Our DFT code projects the states on free atoms' orbitals, made orthogonal by Löwdin's method, and our own script averages over energy, so counts and shares are approximate.", "A shell's centre is the mean energy of the middle 80% of its filled states, over all its element's atoms, and its marks are the means around their 10% and 90% points. Its count includes its share of the bonds, so a formally empty shell has one too.", "What a shell has below the lowest energy that is counted, as in the 2s bands of N, O and F, is left out, so its count can be short.", "Energies are from the valence-band top, and states are counted down to −12 eV, or −17 for Cs 5p. A shell may have gaps between its marks, so its centre is a mean and needn't be a level. Weight in a distant band can pull a mark far out, and the centre too.", "The shares of the highest filled and the lowest empty state are means over any states that are degenerate with them. Those within 0.3 eV can differ, since a flatter band nearby can outweigh that state.", "The empty d shell of Cs isn't projected on, so the other atoms' shares take in part of that weight.", "These states are calculated without spin–orbit coupling, which would split Au 5d and Cs 5p.", "The remaining notes are on the crystal's structure and ground state.", "In our tests on compounds of Rh, Ir, Pd, Pt or Au with oxygen or a halogen, the gap in r²SCAN+rVV10 was typically 30 to 50% narrower than HSE06's, which may itself be too wide."], "caution": "Some of these results are doubtful; see the notes after them.", "values": {"filled_shells": {"Cs 5p": {"electrons_per_atom": 5.9, "centre_eV": -8.43, "lower_mark_eV": -9.1, "upper_mark_eV": -7.8}, "Au 5d": {"electrons_per_atom": 10.0, "centre_eV": -2.66, "lower_mark_eV": -2.7, "upper_mark_eV": -2.6}, "O 2p": {"electrons_per_atom": 5.4, "centre_eV": -0.19, "lower_mark_eV": -1.2, "upper_mark_eV": 0.0}}, "shares_within_0.3_eV_of_the_valence_band_top_percent": {"O 2p": 87, "the rest": 13}, "shares_within_0.3_eV_of_the_conduction_band_bottom_percent": {"O 2p": 2, "the rest": 98}, "shares_of_the_highest_filled_state_percent": {"O 2p": 93, "the rest": 7}, "shares_of_the_lowest_empty_state_percent": {"the rest": 100}}, "structure": {"cell": {"a": 7.7, "c": 6.928}, "sites": [["Cs", "6h", 0.8376, 0.6752, 0.25], ["Au", "2c", "1/3", "2/3", 0.25], ["O", "2a", 0, 0, 0]], "relaxed_in": "r²SCAN+rVV10", "starting_structure": "a measured one from the Crystallography Open Database"}, "ground_state": {"method": "r²SCAN+rVV10", "program": "our DFT code", "energy_above_hull_meV_per_atom": 0, "magnetic_order": "none"}, "notes_on_the_results": {"notes": ["The highest energy at which Cs 5p holds most of the states is −7.60 eV, and the next band begins 4.80 eV above that.", "The rest of the states lies in shells that aren't named, such as most elements' outer s, or in no orbital, as between the atoms. At the conduction-band bottom it is so large that the named shells are a poor description. Most metals' empty p shells aren't projected on, so their neighbours' counts and shares take in part of that weight.", "The remaining notes are on the crystal's structure and ground state.", "Its volume ends 5% smaller than in the measured structure from which it began, which is beyond the usual error."]}, "run_times": {"this_property": ["Our DFT code, r²SCAN+rVV10 single point with density of states (10 atoms, 4×4×4 k-mesh, 648-point k-mesh for the density of states): 12 s on 16 vCPUs (AMD EPYC)."]}}